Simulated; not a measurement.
{"formula": "CaMn4O8", "space_group": "C2/m", "property": "magnetic ordering temperature, exchange couplings and magnons", "method": {"name": "r²SCAN+U (U = 1.7 eV on Mn) fit to collinear orders' energies, with a classical Monte Carlo", "program": "The DFT code and UppASD 6.0.2", "known_error": "On oxides and fluorides with a U it was mostly too low, and came within a quarter of the measured ordering temperature for 7 of 9 in our first test but only 1 of 11 in a second, where it gave 0.1 to 2 times the measured one, and it was far too high for a ferromagnetic iodide."}, "notes": ["These values belong to the calculated collinear order, which may well not be the real one, and another order would have others.", "The couplings are from the energies of collinear orders, with the relaxed crystal held. 26 runs were made, in cells of up to 26 atoms. The k-meshes have 30 to 60 points.", "The model leaves out anisotropy, which can hold a collinear order against a small gain.", "The Curie–Weiss temperature is much rougher than an ordering temperature, and can have the wrong sign where couplings compete.", "A coupling's neighbours are the number of such pairs that an atom of its first site has, on average.", "With a U the couplings and magnons may still be too strong. Classical spins order too low, which can hide that in the temperature.", "An element's sites are numbered as they come in the structure.", "The remaining notes are on the crystal's structure and ground state.", "In our tests on oxides, the gap in r²SCAN with a U missed measured ones by 0.5 eV on average, and was about as often too wide as too narrow.", "r²SCAN+U can choose the wrong magnetic order, or give one to a crystal that really has none."], "caution": "Some of these results are doubtful; see the notes after them.", "structure": {"cell": {"a": 10.62, "b": 5.68, "c": 7.36, "beta": 130.17}, "sites": [["Ca", "2a", 0, 0, 0], ["Mn", "4h", 0, 0.2516, 0.5], ["Mn", "4i", 0.2616, 0, 0.5206], ["O", "4i", 0.0238, 0, 0.3476], ["O", "4i", 0.4859, 0, 0.6629], ["O", "8j", 0.2235, 0.2387, 0.306]], "relaxed_in": "r²SCAN+U (U = 1.7 eV on Mn)", "starting_structure": "a calculated one from the Alexandria database"}, "values": {"curie_temperature_K": null, "mean_field_temperature_K": null, "curie_weiss_temperature_K": 84, "model_keeps_the_order": false, "magnon_bandwidth_meV": null, "mean_spins_with_what_they_induce_μB": {"Mn1": 4.0, "Mn2": 3.0}, "chief_couplings": [{"pair": "Mn1–Mn1", "distance_Å": 2.82, "neighbours": 1, "J_meV": -20.7}, {"pair": "Mn1–Mn1", "distance_Å": 2.86, "neighbours": 1, "J_meV": -14.6}, {"pair": "Mn1–Mn1", "distance_Å": 5.31, "neighbours": 2, "J_meV": -0.8}, {"pair": "Mn1–Mn1", "distance_Å": 5.68, "neighbours": 2, "J_meV": -0.47}, {"pair": "Mn1–Mn1", "distance_Å": 6.02, "neighbours": 4, "J_meV": 0.5}, {"pair": "Mn2–Mn2", "distance_Å": 2.85, "neighbours": 2, "J_meV": 3.3}, {"pair": "Mn2–Mn2", "distance_Å": 5.68, "neighbours": 2, "J_meV": -1.9}, {"pair": "Mn1–Mn2", "distance_Å": 2.99, "neighbours": 2, "J_meV": 13.5}, {"pair": "Mn1–Mn2", "distance_Å": 3.04, "neighbours": 2, "J_meV": 8.7}, {"pair": "Mn1–Mn2", "distance_Å": 5.02, "neighbours": 2, "J_meV": 0.36}, {"pair": "Mn1–Mn2", "distance_Å": 5.02, "neighbours": 2, "J_meV": 0.2}]}, "ground_state": {"method": "r²SCAN+U", "program": "dft", "energy_above_hull_meV_per_atom": 38, "magnetic_order": "ferromagnetic", "kind_of_order_is_decided_in_this_method": false}, "notes_on_the_results": {"notes": ["They are fitted to E = −Σ J e·e over pairs of unit vectors, so a positive J favours parallel spins. There are 16 couplings, out to 6.0 Å, which take in those of longer bonds. Of the couplings, 5 are too small to tell from none, and taken as none. The fit has no separate term for one bond within that reach, at 6.02 Å, so its coupling is either missing or taken in by others. The fit misses the energies by 0.12 meV per spin, where those energies span 46 meV per spin.", "All of one atom's couplings add up to: Mn1 +9.62, Mn2 +48.2 meV.", "Cooled in UppASD, the model ends in a spiral or canted state, 3.0 meV per spin below this order. That gain is 17.4% of the cooled state's energy. In that state the Mn1–Mn1 pairs at 2.82 Å that are parallel in this order have a mean cosine of −0.23, and the Mn1–Mn2 pairs at 2.99 Å that are parallel in this order have a mean cosine of +0.62.", "In a classical Monte Carlo (UppASD) the cooled state orders at 27 K, against 148 K in mean field. Since that state isn't the collinear order that was calculated, neither of its temperatures is given as a value. In one direction its order has next to no stiffness, since its layers or chains are hardly coupled or since couplings cancel, and a lone layer or chain of such spins never quite orders. So the Monte Carlo's figure is only an estimate: the temperature at which the order spreads across the finite sample that was simulated, or across one of its layers. Whether and where the real crystal orders would depend on its anisotropy and on quantum fluctuations, which are left out.", "With the same couplings, quantum spins that all had one S would have mean-field and Curie–Weiss temperatures (S + 1)/S times as large as these classical ones. But the model's moments differ in size, and if the real spins do too, no such factor holds.", "The remaining notes are on the crystal's structure and ground state.", "The magnetic order is undecided, since the lowest states are too close to rank with confidence.", "The gap depends on the order: in r²SCAN+U and on the same k-points, another state, with opposed spins and no net moment, has a gap that is 0.11 eV wider."]}, "run_times": {"this_property": ["r²SCAN+U single point, 4 runs (13 atoms, 60 k-points, spin-polarised): 18 to 35 s each on 4 vCPUs (AMD EPYC), summing to 94 s.", "r²SCAN+U single point, 22 runs (26 atoms, spin-polarised): from 9 s (30 k-points) to 23 s (32 k-points) on 16 vCPUs (AMD EPYC), summing to 5.1 min.", "UppASD, classical Heisenberg Monte Carlo temperature scan with the model's ground state (4 spins and 30 couplings per cell, supercells of some thousands of spins): 3.7 min on 16 vCPUs (AMD EPYC).", "Together these used 2.5 vCPU-hours."]}}